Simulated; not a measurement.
{"formula": "Ag6Zn7", "space_group": "R-3m", "property": "relaxed structure and formation energy", "method": {"name": "r²SCAN", "program": "dft", "known_error": "On alloys and other crystals with few anions or none in our tests, it missed measured formation enthalpies by 0.05 eV per atom and volumes by 1.5% on average. Its competing phases and elements may have used any of our builds. Put on one zero, their energies agreed within 0.13 meV per atom in nine of ten, but about one magnetic run in fifty ended in another state."}, "notes": ["A learned potential took the relaxation's first steps, and DFT finished it. No distortion of lower symmetry was looked for, except any that an order of spins or orbitals brings, so the crystal may be unstable against one.", "The hull is built from a list of measured and predicted phases of these elements, in the same method. Most of those were relaxed by a learned potential and then loosely by DFT, which in a few left the potential's cell as it was.", "In our tests the cohesive energies of 22 transition metals missed by 0.4 eV per atom on average, and a compound carries its elements' errors in proportion.", "The states at the Fermi level are averaged over about 0.1 eV.", "A label such as Ag1 counts that element's sites, in the structure's order.", "The formation energy is relative to fcc Ag and hcp Zn.", "Our list of phases has no other structure of this formula, so none was compared."], "structure": {"cell": {"a": 5.067, "c": 27.039}, "sites": [["Ag", "6c", 0, 0, 0.1668], ["Ag", "6c", 0, 0, 0.3456], ["Ag", "6c", 0, 0, 0.4507], ["Zn", "3a", 0, 0, 0], ["Zn", "18h", 0.1654, 0.8346, 0.7445]], "relaxed_in": "r²SCAN", "before_relaxation": {"source": "a calculated one from the Alexandria database", "space_group": "R-3m", "cell": {"a": 5.112, "c": 27.628}, "sites": [["Ag", "6c", 0, 0, 0.1667], ["Ag", "6c", 0, 0, 0.3467], ["Ag", "6c", 0, 0, 0.4512], ["Zn", "3a", 0, 0, 0], ["Zn", "18h", 0.1651, 0.8349, 0.7445]]}}, "values": {"formation_energy_eV_per_atom": -0.052, "energy_above_hull_meV_per_atom": 0, "cohesive_energy_eV_per_atom": 2.17, "band_gap_eV": 0.0, "states_at_fermi_level_per_eV_per_atom": 0.22, "unenhanced_sommerfeld_coefficient_mJ_per_K2_per_mol_of_atoms": 0.52, "density_g_per_cm3": 9.16, "volume_Å3_per_atom": 15.41, "magnetic_order": "none", "dimensions_of_bonding": 3, "is_polar": false, "nearest_neighbours_Å": {"Zn–Zn": 2.51, "Ag–Ag": 2.66, "Ag–Zn": 2.75}, "neighbours": {"Ag1": "6 Zn (3 at 2.80 and 3 at 2.82 Å) and 9 Ag (3 at 2.93, 3 at 3.21 and 3 at 3.22 Å)", "Ag2": "12 Zn (3 at 2.84, 3 at 2.94 and 6 at 3.09 Å) and 4 Ag (1 at 2.84 and 3 at 3.00 Å)", "Ag3": "8 Ag (2 at 2.66 to 2.84 and 6 at 3.21 to 3.22 Å) and 6 Zn at 2.75 Å", "Zn1": "6 Zn at 2.57 Å and 6 Ag at 2.94 Å [icosahedron]", "Zn2": "5 Zn (2 at 2.51, 2 at 2.55 and 1 at 2.57 Å) and 7 Ag at 2.75 to 3.09 Å [icosahedron]"}, "lowest_mixture_of_other_formulas": [{"formula": "AgZn2", "space_group": "Fd-3m", "share_of_atoms": 0.615, "formation_energy_eV_per_atom": -0.048, "structure_is_by_analogy": true}, {"formula": "Ag2Zn", "space_group": "P-62m", "share_of_atoms": 0.385, "formation_energy_eV_per_atom": -0.038, "structure_is_from": "Alexandria"}], "energy_above_that_mixture_meV_per_atom": -8}, "notes_on_the_results": {"notes": ["The relaxed crystal is itself among the listed phases, one from Alexandria.", "No lower state came from starting with parallel spins.", "Its electrons could fill whole bands, but these overlap the next by at least 1.82 eV."]}, "run_times": {"relaxation_and_ground_state": ["The learned potential PET-MAD, first guess at the structure, which DFT may not use (13 atoms): 15 s on 4 vCPUs (AMD EPYC).", "r²SCAN single point, 5 runs (13 atoms): from 14 s (49 k-points, spin-polarised) to 28 s (196 k-points, spin-polarised, light settings) on 4 vCPUs (Intel Xeon), summing to 93 s.", "r²SCAN relaxation (13 atoms, 242 k-points, 5 steps): 39 s on 4 vCPUs (Intel Xeon Platinum 8259CL).", "r²SCAN single point with band energies (13 atoms, 256 k-points, bands at 150 k-points): 47 s on 4 vCPUs (Intel Xeon 6975P-C).", "Together these used 13 vCPU-minutes."]}}